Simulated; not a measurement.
{"formula": "Sr2MgPt4Ge3", "space_group": "P-4m2", "property": "orbital make-up of the electronic states", "method": {"name": "r²SCAN, with Löwdin's projections of the states", "program": "our DFT code", "known_error": "In our tests on 61 crystals, our DFT code and VASP agreed within 0.05 eV on a centre and 1 point on a share nine times in ten, but another choice of orbitals often changes a share by 10 to 60% of itself, and typically moves a centre by 0.1 eV, or by 0.3 for an early metal's d and 0.7 for a metal's p."}, "notes": ["Our DFT code projects the states on free atoms' orbitals, made orthogonal by Löwdin's method, and our own script averages over energy, so counts and shares are approximate.", "A shell's centre is the mean energy of the middle 80% of its filled states, over all its element's atoms, and its marks are the means around their 10% and 90% points. Its count includes its share of the bonds, so a formally empty shell has one too.", "Energies are from the Fermi level, and states are counted down to −12 eV, or −17 for Ge 4s and Ge 4p. A shell may have gaps between its marks, so its centre is a mean and needn't be a level. Weight in a distant band can pull a mark far out, and the centre too.", "Densities of states are of both spins, and are converged to about 5%, except beside narrow peaks and in dips. Those at the Fermi level are averaged over about 0.1 eV, so beside a steep edge they take in its tail.", "The rest of the states lies in shells that aren't named, such as most elements' outer s, or in no orbital, as between the atoms. Most metals' empty p shells aren't projected on, so their neighbours' counts and shares take in part of that weight.", "The empty d shell of Sr is projected on for the shares, and not for the counts.", "The d shell of Sr is wide enough to take in part of the neighbours' states, so its weight at the Fermi level can be too high.", "These states are calculated without spin–orbit coupling, which would split Pt 5d."], "structure": {"cell": {"a": 4.369, "c": 10.451}, "sites": [["Sr", "2g", 0, 0.5, 0.2546], ["Mg", "1a", 0, 0, 0], ["Pt", "1c", 0.5, 0.5, 0.5], ["Pt", "1d", 0, 0, 0.5], ["Pt", "2g", 0, 0.5, 0.8635], ["Ge", "1b", 0.5, 0.5, 0], ["Ge", "2g", 0, 0.5, 0.6244]], "relaxed_in": "r²SCAN", "starting_structure": "a calculated one from the Alexandria database"}, "values": {"filled_shells": {"Pt 5d": {"electrons_per_atom": 9.2, "centre_eV": -3.6, "lower_mark_eV": -5.2, "upper_mark_eV": -2.0}, "Ge 4s": {"electrons_per_atom": 1.6, "centre_eV": -9.06, "lower_mark_eV": -10.5, "upper_mark_eV": -2.5}, "Ge 4p": {"electrons_per_atom": 3.1, "centre_eV": -3.65, "lower_mark_eV": -6.0, "upper_mark_eV": -0.5}}, "states_at_the_fermi_level_per_eV_per_atom": 0.53, "mean_states_per_eV_per_atom_in_ranges_from_the_fermi_level": {"−1.5 to 0 eV": 0.41, "−0.3 to 0 eV": 0.54, "0 to 0.3 eV": 0.49, "0 to 1.5 eV": 0.4}, "shares_at_the_fermi_level_percent": {"Ge 4p": 37, "Pt 5d": 28, "Sr 4d": 19, "Ge 4s": 3, "the rest": 14}, "states_at_the_fermi_level_per_eV_per_atom_of_its_element": {"Sr 4d": 0.5, "Pt 5d": 0.38, "Ge 4s": 0.048, "Ge 4p": 0.65}}, "ground_state": {"method": "r²SCAN", "program": "our DFT code", "energy_above_hull_meV_per_atom": 39, "magnetic_order": "none"}, "notes_on_the_results": {"notes": ["Within 1.5 eV of the Fermi level the density of states, per eV and atom and averaged over about 0.1 eV, is highest (0.57) at −0.40 eV. Within 1.5 eV of the Fermi level it is lowest (0.27) at −1.40 eV."]}, "run_times": {"this_property": ["Our DFT code, r²SCAN single point with density of states, 2 runs (10 atoms, 256 k-points, 1,575-point k-mesh for the density of states): 17 to 39 s each on 16 vCPUs (AMD EPYC).", "Of these, the runs added for the analysis of the shells (methods run: r²SCAN) used 4.5 vCPU-minutes.", "Of these, the runs added for the analysis of the Fermi level (methods run: r²SCAN) used 10 vCPU-minutes.", "A calculation may also rest on runs that weren't added for it."]}}